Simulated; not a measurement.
{"material": "Sb₂Te₂Se on BiI₃", "family": "stacked monolayers of unlike semiconductors", "design": {"first": "BiI3", "second": "Sb2Te2Se"}, "what": "The band offsets of one monolayer on another. The barrier for an electron is the second sheet's conduction edge less the first's, and for a hole the first's valence edge less the second's. Where a sheet's two faces are of different elements, the one named last faces the other sheet. A polar sheet's free structure may be given either way up. No sheet's stability was tested. Structures are Cartesian, in Å.", "method": "The programs are VASP 6.6.1 (our patched build r9) and our DFT code, both without spin polarisation. Each free sheet is relaxed in r²SCAN+rVV10 in VASP, within its structure type, after a rough relaxation in PBEsol. Its band edges against the vacuum are from HSE06 in VASP, plus a shift by spin–orbit coupling. Its r²SCAN edges, which are given for comparison, are also VASP's, without the coupling. For BiI₃, the spin–orbit shift is the difference between HSE06's bands with and without the coupling, in our DFT code. For Sb₂Te₂Se, the spin–orbit shift is from r²SCAN in VASP. A slightly strained common cell gives the spacing, the binding and the dipole that joining makes, which is added to the offsets. The stack is relaxed in r²SCAN+rVV10 in VASP, with no dipole correction, and then in our DFT code, with a dipole correction, to forces of 0.03 eV/Å. Its binding and dipole are from single points in r²SCAN+rVV10 in our DFT code, with a dipole correction and without spin–orbit coupling. The common cell stands for a twisted or incommensurate stack, on which the spacing and binding depend. The sheets' mixing of states and screening of each other are left out, as are excitons, and an alloy is one ordered cell. The check against measurements used only VASP, with spin–orbit shifts from r²SCAN, so the steps in our DFT code are untested against measurement.", "check_against_measurements": {"summary": "No barrier for electrons was scored against a measurement in this family. Five between dichalcogenides of Mo, W or Pt were missed by 0.07 eV on average (Baranowski 2017, Li 2021, Catanzaro 2023, Zhao 2024, Zhang 2025). The one that was found for another sheet, from MoS₂ into BN, is converted from two measurements for holes that disagree (Xing 2020, Huberich 2026), and the calculation is 1.3 eV under their mean. The barrier for holes failed its check, mostly through doubtful measurements that it missed by up to 2.8 eV, as from WSe₂ into SnS₂ (Zribi 2019). It was 0.4 to 0.5 eV too small into BN from three dichalcogenides (Ulstrup 2019, Sushko 2020, Magorrian 2022), and 0.4 too large from MoSe₂ into PbI₂ (Xiao 2020). From WS₂ into GaS it is 0.97 eV, against 0.58 for stoichiometric GaS and 0.92 for a sulphur-poor film (Lu 2021). The least change below is a guess from those misses. No binding energy was checked.", "properties": {"barrier for electrons": {"bar": "unchecked", "least_change_taken_as_resolved": "0.6 eV"}}, "failed": {"barrier for holes": "an error in a change of 1.12 eV, against a bar of 0.35 and 1.07 for predicting no change, mostly through three doubtful measurements among nine"}}, "caution": "Some of these results are doubtful; see the notes after them.", "first": {"name": "BiI3", "formula": "BiI3", "structure_type": "a honeycomb of octahedra, like BiI₃", "edges_against_the_facing_vacuum_eV": {"r2SCAN": {"valence": -6.757, "conduction": -3.831}, "HSE06": {"valence": -7.041, "conduction": -3.775}, "HSE06_with_spin_orbit_shift": {"valence": -6.775, "conduction": -4.74}}, "edges_in_this_cell's_zone": ["0.28 Å⁻¹ from Γ", "Γ"], "gap_eV": 2.035, "least_direct_gap_eV": 2.181, "vacuum_rise_from_far_to_facing_side_eV": -0.0, "before_relaxing": {"symbols": ["I", "I", "I", "Bi", "I", "I", "Bi", "I"], "cell": [[7.455266, 0.0, 0.0], [-3.727633, 6.45645, 0.0], [0.0, 0.0, 17.396724]], "positions": [[1.242544, 2.15215, 7.0], [2.485089, 0.0, 10.396724], [4.970178, -0.0, 7.0], [0.0, 4.3043, 8.698362], [2.485089, 4.3043, 10.396724], [-2.485089, 4.3043, 7.0], [3.727633, 2.15215, 8.698362], [-1.242544, 2.15215, 10.396724]]}, "relaxed": {"symbols": ["I", "I", "I", "Bi", "I", "I", "Bi", "I"], "cell": [[7.569155, 0.0, 0.0], [-3.784578, 6.555081, 0.0], [0.0, 0.0, 17.616638]], "positions": [[1.27976, 2.216609, 7.0], [2.559519, 0.0, 10.616638], [5.009636, 0.0, 7.0], [0.0, 4.370054, 8.808319], [2.504818, 4.338472, 10.616638], [-2.504818, 4.338472, 7.0], [3.784578, 2.185027, 8.808319], [-1.27976, 2.216609, 10.616638]]}}, "second": {"name": "Sb2Te2Se", "formula": "Sb2Te2Se", "structure_type": "five planes, like Bi₂Te₃", "edges_against_the_facing_vacuum_eV": {"r2SCAN": {"valence": -5.104, "conduction": -4.239}, "HSE06": {"valence": -5.261, "conduction": -4.224}, "HSE06_with_spin_orbit_shift": {"valence": -5.204, "conduction": -4.442}}, "edges_in_this_cell's_zone": ["0.13 Å⁻¹ from Γ", "Γ"], "gap_eV": 0.762, "least_direct_gap_eV": 0.949, "vacuum_rise_from_far_to_facing_side_eV": 0.0, "before_relaxing": {"symbols": ["Te", "Sb", "Se", "Sb", "Te"], "cell": [[4.245, 0.0, 0.0], [-2.1225, 3.676278, 0.0], [0.0, 0.0, 18.845763]], "positions": [[0.0, 0.0, 7.0], [0.0, 2.450852, 8.415], [2.1225, 1.225426, 9.422881], [0.0, 0.0, 10.430763], [0.0, 2.450852, 11.845763]]}, "relaxed": {"symbols": ["Te", "Sb", "Se", "Sb", "Te"], "cell": [[4.186684, 0.0, 0.0], [-2.093342, 3.625775, 0.0], [0.0, 0.0, 21.052656]], "positions": [[0.0, 0.0, 7.0], [0.0, 2.417183, 8.733736], [2.093342, 1.208592, 10.526328], [-0.0, 0.0, 12.31892], [0.0, 2.417183, 14.052656]]}}, "alignment": "type II, with electrons in BiI₃ and holes in Sb₂Te₂Se, 0.46 eV apart", "barriers_from_first_into_second_eV": {"electron": 0.306, "hole": -1.579}, "stack": {"principal_strains": [[-0.0014, -0.0014], [0.0014, 0.0014]], "spacing_A": 3.645, "rigid_binding_meV_per_A2": 11.58, "rise_of_second_sheet_by_the_dipole_eV": 0.008, "before_relaxing": {"symbols": ["I", "I", "I", "Bi", "I", "I", "Bi", "I", "I", "I", "I", "Bi", "I", "I", "Bi", "I", "I", "I", "I", "Bi", "I", "I", "Bi", "I", "I", "I", "I", "Bi", "I", "I", "Bi", "I", "Te", "Sb", "Se", "Sb", "Te", "Te", "Sb", "Se", "Sb", "Te", "Te", "Sb", "Se", "Sb", "Te", "Te", "Sb", "Se", "Sb", "Te", "Te", "Sb", "Se", "Sb", "Te", "Te", "Sb", "Se", "Sb", "Te", "Te", "Sb", "Se", "Sb", "Te", "Te", "Sb", "Se", "Sb", "Te", "Te", "Sb", "Se", "Sb", "Te", "Te", "Sb", "Se", "Sb", "Te", "Te", "Sb", "Se", "Sb", "Te", "Te", "Sb", "Se", "Sb", "Te", "Te", "Sb", "Se", "Sb", "Te"], "cell": [[15.116823, 0.0, 0.0], [-7.558411, 13.091553, 0.0], [0.0, 0.0, 28.296294]], "positions": [[1.277944, 2.213463, 7.0], [2.555886, 0.0, 10.616638], [5.002525, 0.0, 7.0], [0.0, 4.363851, 8.808319], [2.501263, 4.332314, 10.616638], [-2.501262, 4.332314, 7.0], [3.779206, 2.181925, 8.808319], [-1.277943, 2.213463, 10.616638], [-2.501262, 8.759239, 7.0], [-1.22332, 6.545776, 10.616638], [1.22332, 6.545776, 7.0], [-3.779205, 10.909627, 8.808319], [-1.277943, 10.87809, 10.616638], [-6.280468, 10.87809, 7.0], [1e-06, 8.727702, 8.808319], [-5.057149, 8.759239, 10.616638], [8.836355, 2.213463, 7.0], [10.114297, 0.0, 10.616638], [12.560937, 0.0, 7.0], [7.558412, 4.363851, 8.808319], [10.059674, 4.332314, 10.616638], [5.057149, 4.332314, 7.0], [11.337618, 2.181925, 8.808319], [6.280468, 2.213463, 10.616638], [5.057149, 8.759239, 7.0], [6.335092, 6.545776, 10.616638], [8.781731, 6.545776, 7.0], [3.779206, 10.909627, 8.808319], [6.280469, 10.87809, 10.616638], [1.277943, 10.87809, 7.0], [7.558412, 8.727702, 8.808319], [2.501262, 8.759239, 10.616638], [12.519741, 3.191128, 21.296294], [10.775493, 1.512724, 19.562558], [10.194076, 3.862489, 17.769966], [12.519741, 3.191128, 15.977374], [10.775493, 1.512724, 14.243638], [9.61266, 6.212255, 21.296294], [7.868412, 4.533851, 19.562558], [7.286995, 6.883617, 17.769966], [9.61266, 6.212255, 15.977374], [7.868412, 4.533851, 14.243638], [8.449828, 2.184085, 21.296294], [6.705579, 0.505681, 19.562558], [6.124162, 2.855446, 17.769966], [8.449828, 2.184085, 15.977374], [6.705579, 0.505681, 14.243638], [6.705579, 9.233383, 21.296294], [4.96133, 7.554979, 19.562558], [4.379914, 9.904744, 17.769966], [6.705579, 9.233383, 15.977374], [4.96133, 7.554979, 14.243638], [5.542746, 5.205213, 21.296294], [3.798498, 3.526809, 19.562558], [3.217081, 5.876574, 17.769966], [5.542746, 5.205213, 15.977374], [3.798498, 3.526809, 14.243638], [4.379914, 1.177043, 21.296294], [-4.922746, 12.590191, 19.562558], [2.054249, 1.848404, 17.769966], [4.379914, 1.177043, 15.977374], [-4.922746, 12.590191, 14.243638], [3.798498, 12.25451, 21.296294], [2.054249, 10.576106, 19.562558], [1.472832, 12.925872, 17.769966], [3.798498, 12.25451, 15.977374], [2.054249, 10.576106, 14.243638], [2.635665, 8.22634, 21.296294], [0.891417, 6.547936, 19.562558], [0.31, 8.897702, 17.769966], [2.635665, 8.22634, 15.977374], [0.891417, 6.547936, 14.243638], [1.472833, 4.19817, 21.296294], [-0.271416, 2.519766, 19.562558], [-0.852833, 4.869532, 17.769966], [1.472833, 4.19817, 15.977374], [-0.271416, 2.519766, 14.243638], [0.31, 0.17, 21.296294], [6.124163, 11.583149, 19.562558], [13.101157, 0.841361, 17.769966], [0.31, 0.17, 15.977374], [6.124163, 11.583149, 14.243638], [-0.271416, 11.247468, 21.296294], [-2.015665, 9.569064, 19.562558], [-2.597081, 11.918829, 17.769966], [-0.271416, 11.247468, 15.977374], [-2.015665, 9.569064, 14.243638], [-1.434249, 7.219298, 21.296294], [11.938325, 5.540894, 19.562558], [-3.759914, 7.890659, 17.769966], [-1.434249, 7.219298, 15.977374], [11.938325, 5.540894, 14.243638], [-4.34133, 10.240425, 21.296294], [9.031244, 8.562021, 19.562558], [8.449827, 10.911787, 17.769966], [-4.34133, 10.240425, 15.977374], [9.031244, 8.562021, 14.243638]]}, "relaxed": {"symbols": ["I", "I", "I", "Bi", "I", "I", "Bi", "I", "I", "I", "I", "Bi", "I", "I", "Bi", "I", "I", "I", "I", "Bi", "I", "I", "Bi", "I", "I", "I", "I", "Bi", "I", "I", "Bi", "I", "Te", "Sb", "Se", "Sb", "Te", "Te", "Sb", "Se", "Sb", "Te", "Te", "Sb", "Se", "Sb", "Te", "Te", "Sb", "Se", "Sb", "Te", "Te", "Sb", "Se", "Sb", "Te", "Te", "Sb", "Se", "Sb", "Te", "Te", "Sb", "Se", "Sb", "Te", "Te", "Sb", "Se", "Sb", "Te", "Te", "Sb", "Se", "Sb", "Te", "Te", "Sb", "Se", "Sb", "Te", "Te", "Sb", "Se", "Sb", "Te", "Te", "Sb", "Se", "Sb", "Te", "Te", "Sb", "Se", "Sb", "Te"], "cell": [[15.116823, 0.0, 0.0], [-7.558411, 13.091553, 0.0], [0.0, 0.0, 28.410945]], "positions": [[1.126818, 2.119366, 7.050768], [2.362443, -0.167273, 10.524681], [4.865911, -0.052256, 6.973231], [-0.170501, 4.210827, 8.910266], [2.306779, 4.149827, 10.733138], [-2.683305, 4.141071, 7.107597], [3.635223, 2.070899, 8.846684], [-1.428048, 2.023912, 10.716146], [-2.519065, 8.631159, 6.99355], [-1.366833, 6.426591, 10.720918], [1.094469, 6.366098, 7.107007], [-3.847726, 10.785566, 8.750846], [-1.340534, 10.86144, 10.568944], [8.754217, 10.653568, 6.968557], [-0.086662, 8.577963, 8.901744], [10.091903, 8.600067, 10.568092], [8.674353, 1.961, 7.138011], [10.054926, -0.249393, 10.760928], [12.472095, -0.209994, 7.116645], [7.461997, 4.174777, 8.920713], [9.942655, 4.079992, 10.775457], [4.96099, 4.247961, 7.109538], [11.203574, 1.959129, 8.915625], [6.085151, 2.098943, 10.743439], [4.986324, 8.537589, 7.088721], [6.337924, 6.392879, 10.746139], [8.723522, 6.298125, 7.06288], [3.716317, 10.683204, 8.918429], [6.24924, 10.622275, 10.689748], [1.250897, 10.668615, 7.068996], [7.523472, 8.520843, 8.836766], [2.409435, 8.535919, 10.731673], [12.568181, 3.266547, 21.375088], [10.824442, 1.597907, 19.644943], [10.243828, 3.937321, 17.838182], [12.569397, 3.278272, 16.056908], [10.839217, 1.610042, 14.318324], [9.668863, 6.290002, 21.375709], [7.918151, 4.622511, 19.649067], [7.340641, 6.976593, 17.848028], [9.649548, 6.294743, 16.058264], [7.902925, 4.617544, 14.31374], [8.493952, 2.272708, 21.372407], [6.754754, 0.589356, 19.65045], [6.183152, 2.952965, 17.841866], [8.501828, 2.272302, 16.047857], [6.757746, 0.561921, 14.326822], [6.756274, 9.323519, 21.38067], [5.004063, 7.646384, 19.645274], [4.410524, 10.003754, 17.861787], [6.746749, 9.326665, 16.080848], [5.000577, 7.660848, 14.321505], [5.60222, 5.303989, 21.375046], [3.849675, 3.621183, 19.65168], [3.276463, 5.976197, 17.86352], [5.59883, 5.292776, 16.053568], [3.867405, 3.599635, 14.33568], [4.430844, 1.269501, 21.38043], [-4.871854, 12.676007, 19.669739], [2.125986, 1.947889, 17.865622], [4.443258, 1.2581, 16.08384], [-4.874552, 12.661868, 14.381406], [3.834398, 12.338182, 21.374371], [2.099542, 10.657676, 19.638689], [1.50587, 13.01352, 17.847012], [3.837269, 12.354878, 16.065253], [2.101243, 10.669256, 14.32083], [2.683052, 8.314644, 21.370965], [0.943635, 6.630688, 19.635077], [0.349406, 8.971053, 17.855357], [2.680167, 8.31395, 16.040033], [0.951469, 6.627704, 14.310717], [1.529288, 4.287627, 21.37792], [-0.219537, 2.611542, 19.656906], [-0.792264, 4.944021, 17.86185], [1.542349, 4.285896, 16.062166], [-0.184089, 2.607761, 14.352952], [0.359009, 0.254366, 21.384702], [6.166555, 11.669876, 19.661228], [13.138268, 0.940027, 17.860223], [0.367506, 0.265088, 16.10555], [6.181289, 11.707597, 14.366923], [-0.232633, 11.332995, 21.371909], [-1.964333, 9.646273, 19.647234], [-2.547355, 11.995374, 17.857498], [-0.224796, 11.32271, 16.05743], [-1.98654, 9.629956, 14.336602], [-1.38486, 7.294599, 21.370803], [-3.123287, 5.621959, 19.641681], [-3.709097, 7.949496, 17.85179], [-1.39026, 7.29425, 16.044039], [-3.141021, 5.623895, 14.312335], [-4.288907, 10.322749, 21.382357], [9.078367, 8.645181, 19.661166], [8.493186, 10.991181, 17.867016], [-4.297763, 10.313332, 16.093426], [9.050759, 8.654693, 14.352988]]}}, "notes_on_the_results": {"warnings": ["One barrier is too near zero for this method to settle the type of alignment."]}, "run_times": ["HSE06 bands of a free sheet in our DFT code, on 6×6 k-points (8 atoms): 24 s on 16 vCPUs (AMD EPYC).", "HSE06 bands of a free sheet with spin–orbit coupling in our DFT code, on 6×6 k-points (8 atoms): 1,705 s on 16 vCPUs (AMD EPYC).", "relaxation in r²SCAN+rVV10, in our DFT code (97 atoms): 401 s on 16 vCPUs (Intel Xeon).", "single point in r²SCAN+rVV10, in our DFT code, 3 runs (32 to 97 atoms): 38 to 75 s each on 16 vCPUs (AMD EPYC, Intel Xeon)."]}